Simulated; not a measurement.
{"material": "amorphous Si₇₂B₁₂Al₉Y₇ oxide", "family": "silicate glasses and oxynitrides", "design": {"base": "Si", "second": "B", "second_percent": 12, "third": "Al", "third_percent": 9, "fourth": "Y", "fourth_percent": 7, "nitrogen": 0}, "nominal_atomic_percent": {"Al": 3.15, "B": 4.2, "O": 65.03, "Si": 25.17, "Y": 2.45}, "method": "One cell of this glass, which learned potentials quenched from the melt and DFT then relaxed. One cell's values scatter about the glass's. Springs kept the hot anions from pairing. So fast a quench leaves more disorder than a real glass has, and the composition may really crystallise or unmix. VASP then calculated the cells in r²SCAN+rVV10 at one k-point, without spin. A cell counts as relaxed if no force is over 0.15 eV/Å. A learned potential proposes how the ions follow a strain or a field, and directions in which it slides are pinned. That can leave one cell's modulus a fifth too high. The moduli are Voigt's averages, an upper bound. Neighbours are counted within 1.32 times the cation's usual distance to its three nearest anions, and their means are over the cations. The mean bond length averages each kind of bond's median. The formation energy is from the elements' crystals and molecules, whose runs had their own cutoff and k-meshes, with no correction. The electrons' responses are plain r²SCAN's. The spectrum is of independent electrons on a finer mesh, with the empty bands raised by HSE06's shift. Tauc's line is fitted where α is 30,000 to 200,000 per cm, and no gap is given where it ends well below the cells' lowest transitions. The index is at 633 nm, from ε∞ in a finite field, with that spectrum's dispersion.", "check_against_measurements": {"summary": "Against measurements on dense films and bulk glasses of oxides and oxynitrides, this method's mean error, and its root-mean-square error in a change, were: density 1% low and 5% (45 cases); Young's modulus 18% low and 21% (29 cases); index 1% high and 3% (34 cases); dielectric constant κ 3% low and 37% (76 cases); Tauc gap 13% low and 23% (31 cases, and 1 with no value). Over amorphous materials of all sorts, they were 1% high and 2% for 50 bond lengths, and 1% high and 13% for 53 coordination numbers. No formation energy or thermal conductivity was compared.", "properties": {"density": {"bar": "met", "least_change_taken_as_resolved": "12%"}, "Young's modulus": {"bar": "missed, with an error in a change of 21% (23% among films), against a bar of 11% and 64% for predicting no change", "least_change_taken_as_resolved": "26%"}, "refractive index": {"bar": "missed, with an error in a change of 4.1% among films, against a bar of 3.5% and 19% for predicting no change", "least_change_taken_as_resolved": "7%"}, "dielectric constant κ": {"bar": "missed, with an error in a change of 37% (45% among films), against a bar of 15% and 90% for predicting no change", "least_change_taken_as_resolved": "45%"}, "Tauc gap": {"bar": "missed, with an error in a change of 23%, against a bar of 9% and 39% for predicting no change", "least_change_taken_as_resolved": "26%"}, "mean bond length": {"bar": "missed, with an error in a change of 2.7% among films, against a bar of 2% and 22% for predicting no change", "least_change_taken_as_resolved": "4%"}, "mean coordination number": {"bar": "missed, with an error in a change of 13% (15% among films), against a bar of 10% and 69% for predicting no change", "least_change_taken_as_resolved": "17%"}}}, "atoms_in_the_cell": {"Al": 3, "B": 4, "O": 65, "Si": 25, "Y": 3}, "density_g_per_cm3": 2.48, "youngs_modulus_gpa": 64.609, "mean_coordination": 4.114, "mean_bond_length_angstrom": 1.705, "formation_energy_ev_per_atom": -3.017, "static_dielectric_constant": 4.695, "refractive_index": 1.514, "tauc_gap_ev": 6.954, "bulk_modulus_gpa": 32.871, "shear_modulus_gpa": 27.554, "electronic_dielectric_constant": 2.264, "hse06_gap_between_levels_at_gamma_ev": 6.247, "failures": [], "structure_from_the_learned_potential": {"cubic_cell_side_angstrom": 11.276, "positions_angstrom": {"Al": [[6.498, 2.435, 4.633], [7.66, 6.345, 8.197], [8.49, 10.958, 0.791]], "B": [[10.291, 6.872, 7.926], [1.627, 3.057, 6.185], [8.995, 8.48, 4.809], [2.017, 9.827, 8.19]], "O": [[6.696, 7.653, 8.973], [9.54, 9.405, 5.643], [3.009, 7.163, 5.531], [8.394, 5.743, 9.709], [4.72, 4.668, 1.323], [1.297, 9.732, 9.374], [2.551, 3.249, 5.175], [4.523, 5.509, 10.063], [5.895, 10.099, 8.574], [2.982, 6.242, 8.06], [8.675, 9.074, 1.118], [3.039, 9.452, 0.498], [4.286, 3.965, 8.032], [5.46, 10.293, 11.134], [9.746, 0.762, 6.091], [9.616, 6.755, 1.29], [2.895, 0.211, 5.111], [6.896, 3.564, 10.437], [9.092, 7.505, 8.091], [9.7, 3.18, 7.036], [1.882, 7.474, 10.544], [0.198, 7.298, 8.474], [8.14, 1.379, 0.291], [9.603, 8.249, 3.584], [8.203, 2.418, 4.838], [10.247, 5.696, 7.225], [10.994, 4.007, 9.124], [3.298, 0.655, 0.64], [5.695, 2.238, 1.061], [4.773, 8.057, 7.197], [4.187, 8.406, 9.652], [2.242, 8.703, 7.48], [8.794, 4.409, 0.654], [6.266, 9.538, 4.05], [3.748, 2.915, 2.863], [7.813, 7.835, 5.146], [4.707, 10.568, 2.309], [1.303, 3.602, 2.956], [1.378, 1.804, 6.64], [0.596, 10.603, 5.958], [7.33, 7.462, 2.629], [3.234, 5.398, 3.652], [10.3, 4.706, 2.744], [5.72, 0.92, 3.975], [2.199, 4.38, 9.809], [0.109, 4.857, 0.271], [4.713, 5.22, 5.811], [1.212, 0.392, 2.247], [10.382, 11.051, 3.756], [0.998, 4.113, 6.773], [4.21, 7.155, 0.706], [6.65, 6.008, 0.228], [10.313, 11.173, 1.026], [10.656, 8.573, 10.598], [2.399, 11.053, 7.774], [10.473, 2.087, 2.374], [5.825, 2.902, 6.161], [7.891, 10.31, 10.351], [6.196, 3.598, 3.336], [10.774, 2.932, 4.77], [0.867, 2.331, 10.832], [5.273, 7.109, 4.125], [6.696, 5.146, 7.461], [7.414, 11.042, 2.204], [6.186, 1.154, 9.886]], "Si": [[9.526, 2.318, 5.677], [5.216, 3.366, 2.125], [10.872, 0.516, 2.42], [0.645, 8.203, 9.752], [10.093, 5.177, 1.213], [5.415, 8.546, 8.592], [3.329, 8.06, 10.973], [2.69, 3.893, 3.7], [4.182, 10.61, 0.746], [10.997, 3.338, 3.231], [6.412, 10.842, 9.919], [4.093, 6.226, 4.764], [5.456, 4.261, 6.895], [3.235, 7.501, 7.088], [7.688, 4.886, 10.87], [8.838, 7.898, 2.191], [3.448, 4.977, 8.974], [0.747, 3.859, 10.366], [6.175, 10.878, 3.145], [6.802, 2.078, 11.105], [10.832, 4.211, 7.544], [1.869, 0.289, 6.304], [10.386, 10.764, 5.353], [5.033, 5.823, 0.274], [6.621, 7.961, 4.006]], "Y": [[3.223, 0.769, 3.157], [1.199, 0.33, 11.247], [8.61, 8.128, 10.376]]}}, "structure_relaxed_by_dft": {"cubic_cell_side_angstrom": 11.262, "positions_angstrom": {"Al": [[6.492, 2.434, 4.622], [7.644, 6.341, 8.177], [8.479, 10.944, 0.782]], "B": [[10.272, 6.874, 7.908], [1.635, 3.062, 6.183], [8.984, 8.467, 4.817], [2.017, 9.81, 8.189]], "O": [[6.673, 7.633, 8.967], [9.545, 9.385, 5.653], [2.98, 7.142, 5.515], [8.392, 5.734, 9.68], [4.73, 4.661, 1.31], [1.291, 9.707, 9.373], [2.554, 3.247, 5.163], [4.523, 5.519, 10.046], [5.881, 10.085, 8.546], [2.968, 6.231, 8.049], [8.651, 9.062, 1.116], [3.038, 9.449, 0.5], [4.279, 3.954, 8.026], [5.454, 10.294, 11.108], [9.723, 0.755, 6.105], [9.604, 6.741, 1.297], [2.907, 0.214, 5.119], [6.883, 3.568, 10.42], [9.07, 7.507, 8.068], [9.69, 3.183, 7.031], [1.881, 7.455, 10.544], [0.194, 7.286, 8.473], [8.133, 1.379, 0.278], [9.583, 8.242, 3.585], [8.197, 2.418, 4.829], [10.23, 5.703, 7.197], [10.98, 4.039, 9.118], [3.291, 0.668, 0.622], [5.692, 2.224, 1.053], [4.76, 8.035, 7.177], [4.168, 8.404, 9.632], [2.233, 8.694, 7.465], [8.792, 4.399, 0.649], [6.263, 9.531, 4.046], [3.748, 2.903, 2.846], [7.797, 7.824, 5.156], [4.706, 10.566, 2.299], [1.303, 3.574, 2.947], [1.393, 1.812, 6.655], [0.604, 10.604, 5.978], [7.316, 7.445, 2.635], [3.234, 5.385, 3.628], [10.285, 4.692, 2.758], [5.718, 0.928, 3.967], [2.202, 4.374, 9.809], [0.122, 4.847, 0.29], [4.691, 5.203, 5.8], [1.213, 0.39, 2.248], [10.38, 11.039, 3.769], [0.998, 4.122, 6.761], [4.23, 7.162, 0.71], [6.663, 6.014, 0.223], [10.297, 11.143, 1.028], [10.634, 8.551, 10.601], [2.409, 11.041, 7.791], [10.455, 2.075, 2.365], [5.812, 2.891, 6.146], [7.879, 10.298, 10.33], [6.189, 3.599, 3.331], [10.775, 2.898, 4.769], [0.857, 2.322, 10.808], [5.258, 7.106, 4.135], [6.683, 5.143, 7.439], [7.41, 11.034, 2.196], [6.174, 1.162, 9.853]], "Si": [[9.514, 2.31, 5.679], [5.215, 3.357, 2.114], [10.858, 0.503, 2.419], [0.641, 8.181, 9.757], [10.086, 5.167, 1.223], [5.398, 8.533, 8.572], [3.327, 8.053, 10.965], [2.691, 3.88, 3.684], [4.179, 10.61, 0.736], [10.98, 3.317, 3.23], [6.404, 10.834, 9.885], [4.076, 6.214, 4.754], [5.443, 4.249, 6.883], [3.216, 7.487, 7.072], [7.691, 4.882, 10.848], [8.822, 7.887, 2.19], [3.444, 4.973, 8.966], [0.747, 3.859, 10.359], [6.169, 10.87, 3.138], [6.792, 2.077, 11.077], [10.818, 4.223, 7.534], [1.887, 0.298, 6.321], [10.381, 10.749, 5.368], [5.043, 5.826, 0.269], [6.609, 7.951, 4.012]], "Y": [[3.209, 0.76, 3.161], [1.201, 0.322, 11.22], [8.584, 8.127, 10.358]]}}, "run_times": ["melt and quench on the learned potential PET-MAD-S 1.6 (with VASP's single points, to correct its pressure), 6 runs (100 to 103 atoms): 4,561 to 7,177 s each on 4 vCPUs (AMD EPYC, Intel Xeon).", "r²SCAN+rVV10 relaxation in VASP, 6 runs (100 to 103 atoms): 313 to 926 s each on 16 vCPUs (AMD EPYC).", "r²SCAN response to a field in VASP, 4 runs (100 to 103 atoms): 845 to 1,879 s each on 16 vCPUs (AMD EPYC, Intel Xeon).", "r²SCAN+rVV10 force constants in VASP, 4 runs (100 to 103 atoms): 627 to 889 s each on 16 vCPUs (AMD EPYC).", "r²SCAN+rVV10 elastic constants in VASP, 6 runs (100 to 103 atoms): 819 to 2,569 s each on 16 vCPUs (AMD EPYC, Intel Xeon).", "HSE06 levels in VASP, 4 runs (100 to 103 atoms): 186 to 209 s each on 16 vCPUs (AMD EPYC).", "r²SCAN optical spectrum in VASP, 4 runs (100 to 103 atoms): 501 to 785 s each on 16 vCPUs (AMD EPYC).", "r²SCAN response to a field in VASP (again, by damped steps, as the Born charges had missed their sum rule) (103 atoms): 2,459 s on 16 vCPUs (AMD EPYC)."]}